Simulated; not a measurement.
{"formula": "K2TaWO6", "space_group": "Fm-3m", "property": "orbital make-up of the electronic states", "method": {"name": "r²SCAN+U (U = 3 eV on W), with Löwdin's projections of the states", "program": "our DFT code", "known_error": "In our tests on eleven compounds of Cr to Ni, VASP's U, which acts on other orbitals than our DFT code's, gave the d states 1 to 9 points more of the valence edge, in one made the lowest empty state another band's, and moved the d states' centre up by up to 0.4 eV and the anion's p down by up to 0.6 in the five where those were compared, while another choice of orbitals often changes a share by 10 to 60% of itself."}, "notes": ["Our DFT code projects the states on free atoms' orbitals, made orthogonal by Löwdin's method, and our own script averages over energy, so counts and shares are approximate.", "A shell's centre is the mean energy of the middle 80% of its filled states, over all its element's atoms, and its marks are the means around their 10% and 90% points. Its count includes its share of the bonds, so a formally empty shell has one too.", "What a shell has below the lowest energy that is counted, as in the 2s bands of N, O and F, is left out, so its count can be short.", "Energies are from the Fermi level, and states are counted down to −12 eV, or −17 for K 3p. A shell may have gaps between its marks, so its centre is a mean and needn't be a level. Weight in a distant band can pull a mark far out, and the centre too.", "The U lowers the filled states of the shell that it acts on and raises the empty ones, so these figures depend on its size.", "Densities of states are of both spins, and are converged to about 5%, except beside narrow peaks and in dips. Those at the Fermi level are averaged over about 0.1 eV, so beside a steep edge they take in its tail.", "The empty d shell of K isn't projected on, though those of Ca, Sr and Ba are. So the other atoms' figures take in part of that weight, and can read up to about a fifth higher than they would beside one of those three.", "The rest of the states lies in shells that aren't named, such as most elements' outer s, or in no orbital, as between the atoms. Most metals' empty p shells aren't projected on, so their neighbours' counts and shares take in part of that weight.", "These states are calculated without spin–orbit coupling, which would split Ta 5d and W 5d.", "The remaining notes are on the crystal's structure and ground state.", "The magnetic orders were compared without spin–orbit coupling, which is strong on W, and can change which is lowest.", "r²SCAN+U can choose the wrong magnetic order, or give one to a crystal that really has none.", "A U can give moments to a compound with one d electron that really has none, as it does the metal SrVO₃, and VO₂, whose ions really pair."], "caution": "The crystal's structure or ground state is in some doubt; see the notes after the results.", "values": {"filled_shells": {"K 3p": {"electrons_per_atom": 5.9, "centre_eV": -13.89, "lower_mark_eV": -14.0, "upper_mark_eV": -13.7}, "Ta 5d": {"electrons_per_atom": 2.5, "centre_eV": -6.05, "lower_mark_eV": -8.3, "upper_mark_eV": -1.9}, "W 5d": {"electrons_per_atom": 3.2, "centre_eV": -6.06, "lower_mark_eV": -8.3, "upper_mark_eV": -0.7}, "O 2p": {"electrons_per_atom": 4.9, "centre_eV": -5.2, "lower_mark_eV": -7.7, "upper_mark_eV": -3.4}}, "states_at_the_fermi_level_per_eV_per_atom": 0.13, "mean_states_per_eV_per_atom_in_ranges_from_the_fermi_level": {"−1.5 to 0 eV": 0.067, "−0.3 to 0 eV": 0.11, "0 to 0.3 eV": 0.2, "0 to 1.5 eV": 0.24}, "shares_at_the_fermi_level_percent": {"W 5d": 53, "Ta 5d": 25, "O 2p": 19, "the rest": 2}, "states_at_the_fermi_level_per_eV_per_atom_of_its_element": {"Ta 5d": 0.34, "W 5d": 0.71, "O 2p": 0.043}}, "structure": {"cell": {"a": 7.922}, "sites": [["K", "8c", 0.25, 0.25, 0.25], ["Ta", "4a", 0, 0, 0], ["W", "4b", 0.5, 0.5, 0.5], ["O", "24e", 0.2527, 0, 0]], "relaxed_in": "r²SCAN+U (U = 3 eV on W)", "starting_structure": "a calculated one from the Alexandria database"}, "ground_state": {"method": "r²SCAN+U", "program": "our DFT code", "energy_above_hull_meV_per_atom": 21, "magnetic_order": "antiferromagnetic", "kind_of_order_is_decided_in_this_method": false}, "notes_on_the_results": {"notes": ["Within 1.5 eV of the Fermi level the density of states, per eV and atom and averaged over about 0.1 eV, is highest (0.40) at +1.20 eV. It stays above half of that from +0.98 to +1.33 eV. Unaveraged, it is under 0.002, as in a gap or a very light band, from about −2.84 to −1.14 eV.", "The remaining notes are on the crystal's structure and ground state.", "The lowest calculated mixture of competing phases rests on the fitted energy of W, with which that metal's compounds are usually off by 0.1 eV for each of its atoms, and seldom by over 0.3. Alloys and other metal-rich compounds of W are left out in r²SCAN+U, and one of them might lower the mixture.", "The magnetic order is undecided, since the lowest states are too close to rank with confidence.", "The electrons with a U may settle in several states, and this is the lowest that a search found in this cell.", "The crystal comes out as a metal with its U, which suits insulators: a U favours moments, and an order of charges or orbitals that would open a gap can be missed."]}, "run_times": {"this_property": ["Our DFT code, r²SCAN+U single point with density of states (40 atoms, 147 k-points, 720-point k-mesh for the density of states, spin-polarised): 2.4 min on 16 vCPUs (Intel Xeon)."]}}